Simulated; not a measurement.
{"formula": "Ca2MgPt2", "space_group": "Immm", "property": "relaxed structure and formation energy", "method": {"name": "r²SCAN", "program": "our DFT code", "known_error": "On alloys and other crystals with few anions or none in our tests, it missed measured formation enthalpies by 0.05 eV per atom and volumes by 1.5% on average."}, "notes": ["A learned potential took the relaxation's first steps, and DFT finished it. No distortion of lower symmetry was looked for, except any that an order of spins or orbitals brings, so the crystal may be unstable against one.", "The values with spin–orbit coupling rest on a further run, with no atom moved. All the others leave it out. In our tests on six compounds, our DFT code and VASP differed by 0.01 eV per atom on average in the coupling's effect on the formation energy.", "The hull is built from a list of measured and predicted phases of these elements, in the same method. Most of those were relaxed by a learned potential and then loosely by DFT, which in a few left the potential's cell as it was.", "In our tests the cohesive energies of 22 transition metals missed by 0.4 eV per atom on average, and a compound carries its elements' errors in proportion.", "The states at the Fermi level are averaged over about 0.1 eV.", "The formation energy is relative to fcc Ca, hcp Mg and fcc Pt.", "Our list of phases has no other structure of this formula, so none was compared."], "structure": {"cell": {"a": 4.303, "b": 5.826, "c": 8.768}, "sites": [["Ca", "4i", 0, 0, 0.2999], ["Mg", "2b", 0, 0.5, 0.5], ["Pt", "4g", 0, 0.2678, 0]], "relaxed_in": "r²SCAN", "before_relaxation": {"source": "a calculated one from the Materials Project", "space_group": "Immm", "cell": {"a": 4.292, "b": 5.844, "c": 8.777}, "sites": [["Ca", "4i", 0, 0, 0.3], ["Mg", "2b", 0, 0.5, 0.5], ["Pt", "4g", 0, 0.2679, 0]]}}, "values": {"formation_energy_eV_per_atom": -0.936, "energy_above_hull_meV_per_atom": 0, "cohesive_energy_eV_per_atom": 4.38, "band_gap_eV": 0.0, "states_at_fermi_level_per_eV_per_atom": 0.41, "unenhanced_sommerfeld_coefficient_mJ_per_K2_per_mol_of_atoms": 0.97, "density_g_per_cm3": 7.47, "volume_Å3_per_atom": 21.98, "magnetic_order": "none", "formation_energy_with_spin_orbit_eV_per_atom": -0.905, "band_gap_with_spin_orbit_eV": 0.0, "states_at_fermi_level_with_spin_orbit_per_eV_per_atom": 0.42, "dimensions_of_bonding": 3, "is_polar": false, "nearest_neighbours_Å": {"Mg–Pt": 2.66, "Ca–Pt": 3.06}, "neighbours": {"Ca": "6 Pt (2 at 3.06 and 4 at 3.09 Å), 4 Mg at 3.40 Å and 5 Ca (1 at 3.51 and 4 at 3.73 Å)", "Mg": "4 Pt at 2.66 Å and 8 Ca at 3.40 Å [distorted icosahedron]", "Pt": "2 Mg at 2.66 Å, 2 Pt at 2.71 and 3.12 Å and 6 Ca (2 at 3.06 and 4 at 3.09 Å)"}, "lowest_mixture_of_other_formulas": [{"formula": "Ca3MgPt3", "space_group": "Cmcm", "share_of_atoms": 0.7, "formation_energy_eV_per_atom": -0.949, "structure_is_from": "Alexandria"}, {"formula": "CaMgPt", "space_group": "Pnma", "share_of_atoms": 0.3, "formation_energy_eV_per_atom": -0.872, "structure_is_by_analogy": true}], "energy_above_that_mixture_meV_per_atom": -10}, "notes_on_the_results": {"notes": ["The relaxed crystal is itself among the listed phases, one from the Materials Project, and the Materials Project or the COD lists a sample in its space group.", "No lower state came from starting with parallel spins."]}, "run_times": {"relaxation_and_ground_state": ["Our DFT code, r²SCAN single point, 5 runs (5 atoms): from 3 s (288 k-points, light settings) to 16 s (96 k-points, spin-polarised) on 4 vCPUs, summing to 46 s.", "Our DFT code, r²SCAN relaxation (5 atoms, 432 k-points, 4 steps): 34 s on 4 vCPUs (Intel Xeon).", "Our DFT code, r²SCAN single point with band energies (5 atoms, 576 k-points, bands at 322 k-points): 12 s on 4 vCPUs (AMD EPYC).", "Our DFT code, r²SCAN single point with density of states (5 atoms, 256 k-points, 2,048-point k-mesh for the density of states): 26 s on 4 vCPUs (Intel Xeon).", "Our DFT code, r²SCAN+SOC single point with density of states (5 atoms, 256 k-points, 2,048-point k-mesh for the density of states): 45 s on 16 vCPUs (Intel Xeon).", "Together these used 20 vCPU-minutes."]}}